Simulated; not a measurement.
{"property": "how strain changes a point defect's energies", "host": "fcc Cu", "formula": "Cu", "defect": "S on a site of Cu", "symbol": "S_Cu", "method": "Plane-wave PAW DFT, in a supercell of 108 sites with 6×6×6 k-points, Methfessel–Paxton smearing of 0.2 eV and the defect's own symmetry, at 0 K and without vibrations, dispersion or spin–orbit coupling. It started on that site and was rattled and relaxed, and no other site was searched. PBEsol relaxed the atoms to 0.005 eV/Å without strain, and to 0.01 at each strain of the series. r²SCAN and RPBE each moved the atoms again, without strain. Each method has its own lattice and elastic constants, and its cutoff's middle is 390 eV in PBEsol, 450 eV in r²SCAN and 390 eV in RPBE. Each relaxed cell was searched for lower electronic states of that symmetry. A strained one starts from the unstrained structure and magnetic order, so another form may come lower under strain. Dipoles come from the stress less the perfect supercell's, averaged over the defect's own symmetry.", "known_error": "On about 4×4×4 k-points the main method (PBEsol, or RPBE in Fe, Co and Ni) missed 63 measured volumes of solutes and vacancies in elemental metals by just over 25% of their mean size on average, with every clear sign right, which narrowly fails a mark that was set beforehand. It was worst in iron and for both vacancies that were checked, whose contractions came out about twice the measured ones. No compound was checked. The series' departures from straight lines depend on the k-mesh, and are unsure.", "definitions": "Strain and stress are positive in tension. The conventional cell's a lies along x and its b in the plane of x and y, and tensors are listed as xx, yy, zz, yz, xz and xy. The elastic dipole is minus the formation energy's slope in the strain, with the atoms' chemical potentials fixed. The relaxation volume is that energy's slope in the pressure, where 1 Å³ is 6.24 meV/GPa. It's the crystal's change of volume at a fixed number of sites. An atom's listed neighbours are only its nearest, and may leave out bonds that are over about a tenth longer. Under biaxial strain the crystal is a film on the named plane with a free face, and under uniaxial stress a bar along the named direction with free sides, both by linear elasticity.", "notes": [], "host_crystal": {"space_group": "Fm-3m", "a_b_c_Å": {"PBEsol": [3.563, 3.563, 3.563], "r²SCAN": [3.576, 3.576, 3.576], "RPBE": [3.673, 3.673, 3.673]}, "volume_per_atom_Å3": {"PBEsol": 11.31, "r²SCAN": 11.43, "RPBE": 12.39}, "bulk_modulus_GPa": {"PBEsol": 168, "r²SCAN": 163, "RPBE": 124}, "elastic_constants_in_PBEsol_GPa": {"C11": 210, "C12": 148, "C44": 93}}, "structure_in_PBEsol": {"point_group_within_0.04_Å": "m-3m", "in_words": "One S has 12 Cu at 2.54 Å, and lies on a site of Cu, which in the perfect crystal has 12 neighbours at a mean 2.52 Å.", "nearest_atoms_Å": ["S 0.00 0.00 0.00", "Cu 1.80 1.80 0.00", "Cu 1.80 0.00 1.80", "Cu 1.80 0.00 -1.80", "Cu -1.80 1.80 0.00", "Cu -1.80 -1.80 0.00", "Cu 0.00 -1.80 -1.80", "Cu -1.80 0.00 1.80", "Cu 0.00 1.80 1.80", "Cu 0.00 -1.80 1.80", "Cu 1.80 -1.80 0.00", "Cu -1.80 0.00 -1.80", "Cu 0.00 1.80 -1.80"]}, "Bader_charges_and_volumes_in_PBEsol": "S -0.61 e and 14.7 Å³", "elastic_dipole_eV": {"PBEsol": [3.3, 3.3, 3.3, 0.0, 0.0, 0.0], "r²SCAN": [4.1, 4.1, 4.1, 0.0, 0.0, 0.0], "RPBE": [3.1, 3.1, 3.1, 0.0, 0.0, 0.0]}, "relaxation_volume_Å3": {"PBEsol": 3.2, "r²SCAN": 4.0, "RPBE": 4.0}, "slopes_of_the_formation_energy": {"meV_per_%_of_biaxial_strain": {"(1 1 1)": {"PBEsol": -42, "r²SCAN": -53, "RPBE": -41}}, "meV_per_%_of_strain_under_uniaxial_stress": {"[1 0 0]": {"PBEsol": -6, "r²SCAN": -7, "RPBE": -6}}}, "agreement_of_the_methods": "Each of the defect's volumes and slopes has 3 methods. Of the 2 that aren't close to zero, they agree on every sign, and their range is a median 22% of the largest size.", "series_in_PBEsol": {"hydrostatic_pressure": {"volume_change_%": [-1.5, 0.0, 1.5], "pressure_GPa": [2.62, 0.0, -2.42], "defect": {"change_in_formation_energy_meV": [50, 0, -50], "mean_distance_from_S_to_its_12_nearest_Cu_Å": [2.531, 2.545, 2.558]}}, "biaxial_strain_on_(1 1 1)": {"strain_%": [-2.0, -1.0, 0.0, 1.0, 2.0], "stress_GPa": [-7.39, -3.45, 0.0, 3.0, 5.59], "volume_change_per_unit_strain": 1.28, "defect": {"change_in_formation_energy_meV": [55, 35, 0, -48, -106], "mean_distance_from_S_to_its_12_nearest_Cu_Å": [2.52, 2.532, 2.545, 2.557, 2.57]}}, "uniaxial_stress_along_[1 0 0]": {"strain_%": [-1.0, 0.0, 1.0], "stress_GPa": [-0.84, 0.0, 0.92], "volume_change_per_unit_strain": 0.17, "defect": {"change_in_formation_energy_meV": [3, 0, -8], "mean_distance_from_S_to_its_12_nearest_Cu_Å": [2.543, 2.545, 2.546]}}}, "run_times": ["PBEsol relaxation, in the DFT code (108 atoms): 64 s on 16 vCPUs (AMD EPYC).", "PBEsol relaxation and search for lower states of the perfect supercell, in the DFT code (108 atoms): 97 s on 16 vCPUs (AMD EPYC).", "PBEsol relaxation and search for lower states, in the DFT code (108 atoms): 310 s on 16 vCPUs (AMD EPYC).", "PBEsol relaxations and searches for lower states under strain of the perfect supercell, in the DFT code, 3 runs (108 atoms): 188 to 778 s each on 16 vCPUs (AMD EPYC).", "PBEsol relaxations and searches for lower states under strain, in the DFT code, 3 runs (108 atoms): 504 to 1,450 s each on 16 vCPUs (AMD EPYC).", "r²SCAN relaxation and search for lower states of the perfect supercell, in the DFT code (108 atoms): 186 s on 16 vCPUs (AMD EPYC).", "r²SCAN relaxation and search for lower states, in the DFT code (108 atoms): 389 s on 16 vCPUs (AMD EPYC).", "RPBE relaxation and search for lower states of the perfect supercell, in the DFT code (108 atoms): 114 s on 16 vCPUs (AMD EPYC).", "RPBE relaxation and search for lower states, in the DFT code (108 atoms): 317 s on 16 vCPUs (AMD EPYC)."]}